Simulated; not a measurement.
{"formula": "Y8Ge5Sb", "space_group": "I-4", "property": "electric field gradients and quadrupole couplings", "method": {"name": "r²SCAN", "program": "dft", "known_error": "In our tests on 74 crystals, none a known magnet or with a U, 83 quadrupole couplings lay typically 10% from the measured ones, but small ones can be far off, and in four salts with nearly degenerate d orbitals Fe's Mössbauer splittings were mostly 1.6 to 3 times too large."}, "notes": ["The gradients are for atoms at rest. Vzz is the tensor's principal value of largest size. A coupling is the size of eQVzz/h, for the isotope's tabulated quadrupole moment Q (Stone, IAEA, INDC(NDS)-0833, 2021). A site's number counts its element's sites in the structure's order.", "Spin–orbit coupling is left out, which can move the gradients at and beside Sb. In our tests it moved some heavy elements' by next to nothing, and Bi's in Bi₂Se₃ by over half.", "The gradients are those of the magnetic state, whose order, uneven filling of the orbitals or slight distortion can give a site a gradient or an asymmetry that the structure's symmetry forbids. Where it makes a site's atoms differ, the largest is given. An NQR line leaves out the hyperfine field of that order, which would split it."], "caution": "Some of these results are doubtful; see the notes after them.", "structure": {"cell": {"a": 8.946, "c": 8.841}, "sites": [["Y", "8g", 0.0645, 0.3123, 0.9366], ["Y", "8g", 0.0685, 0.1733, 0.3133], ["Ge", "2a", 0, 0, 0], ["Ge", "8g", 0.129, 0.2502, 0.6244], ["Sb", "2c", 0, 0.5, 0.25]], "relaxed_in": "r²SCAN", "starting_structure": "a calculated one from the Alexandria database"}, "values": {"sites": {"Y1": {"Vzz_1e21_V_per_m2": -0.82, "asymmetry": 0.58}, "Y2": {"Vzz_1e21_V_per_m2": 2.31, "asymmetry": 0.93}, "Ge1": {"Vzz_1e21_V_per_m2": 6.51, "asymmetry": 0.0, "isotope": "73Ge", "quadrupole_coupling_size_MHz": 30.9, "highest_NQR_line_MHz": 5.14}, "Ge2": {"Vzz_1e21_V_per_m2": 6.53, "asymmetry": 0.41, "isotope": "73Ge", "quadrupole_coupling_size_MHz": 31.0, "highest_NQR_line_MHz": 5.09}, "Sb": {"Vzz_1e21_V_per_m2": 8.68, "asymmetry": 0.0, "Vzz_axis": "along c", "isotope": "121Sb", "quadrupole_coupling_size_MHz": 114, "highest_NQR_line_MHz": 34.2}}}, "ground_state": {"method": "r²SCAN", "program": "dft", "energy_above_hull_meV_per_atom": 19, "magnetic_order": "ferromagnetic", "kind_of_order_is_decided_in_this_method": false}, "notes_on_the_results": {"notes": ["By Löwdin's projections, Sb's p orbital along the axis of Vzz holds 1.29 electrons, and the two across it 1.32 each on average. These counts move charge from anions to cations, so they compare only between sites with like neighbours, and to about 0.03 electron. In our tests an imbalance of under 0.2 electron followed the gradient poorly.", "At Y1, Y2, Ge1 and Ge2, a coarser mesh of k-points may change the gradient by up to a quarter, or by 0.04 × 10²¹ V/m² where it is small.", "Where the asymmetry is near 1, Vzz's sign and axis say little.", "The remaining notes are on the crystal's structure and ground state.", "The magnetic order is undecided, since no order with opposed spins was tried. DFT often gives a metal weak moments that the real one lacks, so this one's may not be real."]}, "run_times": {"this_property": ["r²SCAN single point with electric field gradients, 2 runs (14 atoms, spin-polarised): 58 s (256 k-points) and 1.7 min (500 k-points) on 16 vCPUs (AMD EPYC).", "r²SCAN single point (14 atoms, 256 k-points, spin-polarised): 89 s on 16 vCPUs (AMD EPYC).", "Together these used 67 vCPU-minutes."]}}